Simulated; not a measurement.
{"formula": "Na2UPuTe4", "space_group": "P2/m", "property": "a calculation that gave no result", "of": {"calculation": "the phonons' Boltzmann equation", "settings": {"functional": "r2SCAN", "temperature": 300, "grain": 100}}, "method": {"name": "the phonons' Boltzmann equation, for the crystal as relaxed in r²SCAN+rVV10", "program": "dft"}, "notes": ["The remaining notes are on the crystal's structure and ground state.", "A partly filled 5f shell has several states in r²SCAN, and a calculation can end in one that is up to 0.1 eV per atom above the lowest, with another gap and another ranking of the magnetic orders. In our tests, r²SCAN's volumes for metals with moments on uranium, plutonium or americium ran from 6% too small to 15% too large.", "The ground state's moments on uranium and plutonium are the spins alone, without the orbital moments that spin–orbit coupling brings. The real moments on uranium and plutonium, and their order, may be quite different, and in many such metals they vanish.", "r²SCAN+rVV10 can give a metal moments that are too large, or that the real one lacks, and can choose the wrong order."], "caution": "The crystal's structure or ground state is in some doubt; see the notes after the results.", "structure": {"cell": {"a": 7.806, "b": 4.493, "c": 7.864, "beta": 109.35}, "sites": [["Na", "1a", 0, 0, 0], ["Na", "1e", 0.5, 0.5, 0], ["U", "1f", 0, 0.5, 0.5], ["Pu", "1g", 0.5, 0, 0.5], ["Te", "2m", 0.246, 0, 0.7418], ["Te", "2n", 0.253, 0.5, 0.259]], "relaxed_in": "r²SCAN+rVV10", "starting_structure": "a calculated one from the Alexandria database"}, "ground_state": {"method": "r²SCAN+rVV10", "program": "dft", "energy_above_hull_meV_per_atom": 0, "magnetic_order": "ferromagnetic", "kind_of_order_is_decided_in_this_method": false}, "notes_on_the_results": {"notes": ["The conductivity isn't settled, since in 1 of the first 2 pairs of displaced supercells the electrons settled with other magnetic moments than the crystal's at rest. The supercells have other k-points and another smearing than the ground state, which can change a metal's moments too.", "The remaining notes are on the crystal's structure and ground state.", "The magnetic order is undecided, since the states that were compared may fill their orbitals differently.", "DFT can miss strong correlation in the 5f bands of uranium and plutonium, so the real states at the Fermi level may be quite different."]}, "run_times": {"this_calculation": ["Drawing of randomly displaced supercells: 2 s on 4 vCPUs (Intel Xeon).", "r²SCAN+rVV10 single point, with its SCF unconverged, 2 runs (40 atoms, 12 k-points, spin-polarised): 22 to 26 min each on 16 vCPUs (Intel Xeon).", "r²SCAN+rVV10 single point, 2 runs (40 atoms, 12 k-points, spin-polarised): 76 min to 1.7 h each on 32 vCPUs (Intel Xeon).", "r²SCAN+rVV10 single point, 2 runs (24 atoms, 3×3×3 k-mesh, spin-polarised): 18 to 79 min each on 16 vCPUs.", "Together these used 133 vCPU-hours."]}}